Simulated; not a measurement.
{"formula": "Hf2TaMn9", "space_group": "R-3m", "property": "magnetic ground state among collinear orders", "method": {"name": "r²SCAN", "program": "dft", "known_error": "On metals of V to Ni other than oxides and halides in our tests, it told rightly whether a magnet has a net moment or is an antiferromagnet in 82 of 96, made strong magnets' net moments 14% too large on average, and gave moments to 13 of 22 that have no magnetic order. Its competing phases and elements may have used any of our builds. Put on one zero, their energies agreed within 0.13 meV per atom in nine of ten, but about one magnetic run in fifty ended in another state."}, "notes": ["The moments are spins alone, and a site's is that within a sphere whose radius is about 0.4 of its atom's shortest bond.", "A label such as Mn1 counts that element's sites, in the structure's order.", "The values with spin–orbit coupling rest on a further run, with no atom moved and the spins started along c. All the others leave it out.", "Plain r²SCAN's moments in the antiferromagnetic metals that we tested were about right where the measured ones are large, but 1 to 2 μB too high where those are about 2 μB or less. Plain r²SCAN also gives moments, small or large, to many metals that have no magnetic order.", "r²SCAN's large moments on Mn made several metals' volumes over 5% too large in our tests."], "caution": "Some of these results are doubtful; see the notes after them.", "structure": {"cell": {"a": 5.086, "c": 24.132}, "sites": [["Hf", "6c", 0, 0, 0.1386], ["Ta", "3a", 0, 0, 0], ["Mn", "3b", 0, 0, 0.5], ["Mn", "6c", 0, 0, 0.336], ["Mn", "18h", 0.1621, 0.8379, 0.2494]], "relaxed_in": "r²SCAN", "starting_structure": "a calculated one from the Alexandria database"}, "values": {"magnetic_order": "antiferromagnetic", "kind_of_order_is_decided_in_this_method": true, "net_moment_μB_per_formula_unit": 0.0, "site_moments_μB": {"Hf": [0.19, -0.19], "Mn1": [2.94, -2.94], "Mn2": [3.17, -3.17], "Mn3": [3.08, -3.08, 2.88, -2.88]}, "with_spin_orbit": {"sizes_of_spin_moments_μB": {"Hf": 0.18, "Mn": {"from": 2.88, "to": 3.17}}}, "without_it_on_the_same_k_points": {"sizes_of_spin_moments_μB": {"Hf": 0.19, "Mn": {"from": 2.89, "to": 3.17}}}, "list_of_orders": [{"order": "the ground state's order (spins opposed in 2/3 of the Mn3–Mn3 pairs at 2.50 Å, 5/6 of the Mn2–Mn3 pairs at 2.52 Å and 1/3 of the Mn2–Mn2 pairs at 2.92 Å)", "energy_meV_per_magnetic_atom": -176}, {"order": "spins opposed in 2/3 of the Mn3–Mn3 pairs at 2.50 Å, 2/3 of the Mn2–Mn3 pairs at 2.52 Å and 2/3 of the Mn2–Mn2 pairs at 2.92 Å", "energy_meV_per_magnetic_atom": -161}, {"order": "spins opposed in 2/3 of the Mn3–Mn3 pairs at 2.50 Å, 2/3 of the Mn2–Mn3 pairs at 2.52 Å and none of the Mn2–Mn2 pairs at 2.92 Å", "energy_meV_per_magnetic_atom": -160}, {"order": "parallel spins on Mn1, Mn2 and Mn3 with Hf and Ta opposed", "energy_meV_per_magnetic_atom": 0}]}, "ground_state": {"method": "r²SCAN", "program": "dft", "energy_above_hull_meV_per_atom": 136}, "notes_on_the_results": {"notes": ["By their coarse meshes of k-points, the list's energies can be several meV off.", "Spins are opposed in 2/3 of the Mn3–Mn3 pairs at 2.47 Å and in all of the Mn2–Mn3 pairs at 2.48 Å.", "This is the lowest state found from 71 collinear starts. The list's distances and energies, per Mn, are from rougher runs with fewer k-points, on one structure from earlier in the search, far from the final one. With the two compared states relaxed and with the full k-points, this state lies 186 meV per Mn below parallel spins. The list leaves out further states, from −154 up.", "By our own fit to the orders' energies, the couplings compete. So a non-collinear order, which this search leaves out, may be lower.", "In its magnetic order, a distortion strains the crystal by up to 1.9% and shifts atoms by up to 0.08 Å, which is averaged out in the structure that is given."]}}